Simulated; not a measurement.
{"formula": "Ba2Pd6AgSb", "space_group": "C2/m", "property": "Mössbauer parameters", "of": {"nucleus": "121Sb"}, "method": {"name": "r²SCAN", "program": "dft", "known_error": "In our tests its isomer shifts missed 16 measured ones by 0.5 mm/s on average, and its quadrupole couplings missed 83 measured ones of various elements, three of them Sb's, by 10% in the median."}, "notes": ["The parameters are for atoms at rest. Velocities are for the γ ray of 37.13 keV. The coupling is eQVzz, for the ground level's tabulated quadrupole moment Q of −543 mb (Stone, IAEA, INDC(NDS)-0833, 2021).", "The isomer shift is against InSb, from the density at the nucleus by a straight line that is fitted to the measured shifts of 16 sites. In our tests that line put InSb itself at +0.47 mm/s, and not at zero. How well it ranks similar crystals hasn't been tested.", "Spin–orbit coupling is left out, which can move the gradients at and beside Sb. In our tests it moved some heavy elements' by next to nothing, and Bi's in Bi₂Se₃ by over half."], "structure": {"cell": {"a": 12.656, "b": 5.62, "c": 8.962, "beta": 132.97}, "sites": [["Ba", "4i", 0.2642, 0, 0.805], ["Pd", "4i", 0.2481, 0, 0.4043], ["Pd", "8j", 0.0153, 0.2403, 0.2775], ["Ag", "2a", 0, 0, 0], ["Sb", "2d", 0, 0.5, 0.5]], "relaxed_in": "r²SCAN", "starting_structure": "a calculated one from the Alexandria database"}, "values": {"sites": {"Sb": {"isomer_shift_mm_per_s": 1.8, "quadrupole_coupling_mm_per_s": 5.71, "Vzz_1e21_V_per_m2": -13.0, "asymmetry": 0.37, "Vzz_axis": "at 35° to its shortest bond (to Pd)"}}}, "ground_state": {"method": "r²SCAN", "program": "dft", "energy_above_hull_meV_per_atom": 72, "magnetic_order": "none"}, "notes_on_the_results": {"notes": ["By Löwdin's projections, Sb's valence shell holds 1.50 s and 3.38 p electrons, of which the p orbital along the axis of Vzz holds 1.19 electrons, and the two across it 1.09 each on average. These counts move charge from anions to cations, so they compare only between sites with like neighbours, and to about 0.03 electron. In our tests an imbalance of under 0.2 electron followed the gradient poorly. In a few test crystals an s electron was worth about −19 mm/s of shift, and a p electron +1."]}, "run_times": {"this_property": ["r²SCAN single point with electric field gradients, 2 runs (10 atoms): 25 s (864 k-points) and 50 s (1,944 k-points) on 16 vCPUs (AMD EPYC).", "r²SCAN single point (10 atoms, 384 k-points): 19 s on 16 vCPUs (AMD EPYC).", "Together these used 25 vCPU-minutes."]}}